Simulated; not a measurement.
{"formula": "MnIr", "space_group": "P4/mmm", "property": "dilute substitutional solute", "of": {"solute": "In"}, "method": {"name": "r²SCAN supercell, relaxed in a fixed cell and corrected for its strain", "program": "dft", "known_error": "In pure non-magnetic metals, plain r²SCAN missed 22 measured heats of solution by 0.13 eV on average and up to 0.5, 32 changes of volume by 0.6 Å³ and up to 3.8, with transition metals' the worst, and 18 bindings with a vacancy by 0.07 eV and up to 0.2, and all three heats at saturation were 0.3 to 0.7 eV too high; no compound was checked; no magnet was checked in this functional."}, "notes": ["One atom of In took the place of one of Ir or Mn in an antiferromagnetic supercell of 64 atoms that repeats every 10.6 Å, and the atoms were relaxed in the fixed cell. Each of two unlike sites was calculated.", "No site between the atoms was calculated. Each relaxation kept its starting symmetry, so a lower form with less would have been missed. Zero-point motion and the entropy of vibrations are left out.", "The values leave out spin–orbit coupling.", "The remaining notes are on the crystal's structure and ground state.", "r²SCAN can give a metal moments that are too large, or that the real one lacks, and can choose the wrong order.", "r²SCAN's large moments on Mn made several metals' volumes over 5% too large in our tests."], "caution": "Some of these results are doubtful; see the notes after them.", "structure": {"cell": {"a": 2.739, "c": 3.613}, "sites": [["Mn", "1a", 0, 0, 0], ["Ir", "1d", 0.5, 0.5, 0.5]], "relaxed_in": "r²SCAN", "starting_structure": "a measured one from the Crystallography Open Database"}, "values": {"replaces": "Ir", "heat_of_solution_from_its_element_eV": 0.06, "chemical_potential_of_the_replaced_atom_for_that_heat_from_its_element_eV": -0.66, "heat_of_solution_at_saturation_eV": 0.2, "change_of_volume_Å3_per_solute_atom": 8.1}, "ground_state": {"method": "r²SCAN", "program": "dft", "energy_above_hull_meV_per_atom": 0, "magnetic_order": "antiferromagnetic"}, "notes_on_the_results": {"notes": ["Its heat of solution on Ir is 0.06 eV, counted from tetragonal In (space group I4/mmm). That is for the growth of the host that favours the solute most, with a chemical potential, counted from the element at 0 K, of −0.66 eV for Ir, in equilibrium with solid Mn₂Ir from Alexandria. It would be 0.40 eV on Mn, in the growth that favours each. At saturation the heat on Ir is 0.20 eV, with chemical potentials, counted from the elements at 0 K, of −0.14 eV for In and −0.66 eV for Ir, in equilibrium with solid Mn₂Ir from Alexandria and solid IrIn₃ from the Materials Project. The higher that is, the less dissolves.", "Relaxing moves the nearest atoms: 8 Mn by 0.07 Å outwards on average; 4 Ir by 0.03 Å outwards on average. By the cell's stress and the host's bulk modulus, each atom of In would swell the crystal by 8.1 Å³, or 60% of a mean atom's volume. For the fixed cell's strain, 0.03 eV has been taken off its energy there. For so large a misfit, larger cells changed the heats by up to 0.2 eV in our tests. The In has next to no moment."]}, "run_times": {"this_property": ["Choice of a supercell: 3 s on 16 vCPUs (Intel Xeon).", "r²SCAN single point, 3 runs (4 atoms, 3,072 k-points, spin-polarised): 15 to 18 s each on 4 vCPUs (AMD EPYC), summing to 50 s.", "r²SCAN single point, 2 runs (64 atoms, 192 k-points, spin-polarised): 2.8 to 4.2 min each on 16 vCPUs (AMD EPYC).", "r²SCAN relaxation in a fixed cell, 4 runs (64 atoms, 16 k-points, spin-polarised): from 42 s (3 steps) to 73 s (5 steps) on 16 vCPUs (AMD EPYC), summing to 4.0 min.", "Together these used 3.0 vCPU-hours.", "Its runs, timed or not, include those on the perfect crystal, but not any shared ones behind its elements' energies and its competing phases."]}}